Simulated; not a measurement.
{"material": "amorphous SiO₂/largely crystalline HfO₂ with an oxide layer of 75% W and 25% Sr", "family": "dipole layers between amorphous silica and largely crystalline hafnia", "design": {"dopant": "W", "codopant": "Sr", "share": 25}, "added_cations_1e14_per_cm2": {"Sr": 1.81, "W": 5.44}, "method": "Learned potentials made this structure. NEP89 quenched the two films, and PET-MAD relaxed them, and then, with every mass set to 25 u, melted the middle of the stack at 5000 K, held it at 3200 K for 4.5 ps, cooled it to 1400 K in 9 ps and then to 100 K, and relaxed it. r²SCAN at 500 eV (PAW, Γ point, dipole correction) then relaxed it for up to 12 steps, towards 0.12 eV/Å. Atoms tagged 0 stayed where the potentials put them, and those tagged 2 moved as one body. The undoped stacks' and crystalline oxides' values were calculated beforehand in the DFT code, with the same PAW files. A threshold shift is the vacuum step of a blank, which is the same stack with a layer of HfO₂, less this stack's.", "check_against_measurements": "This method missed its check: for six elements, differences between mean shifts were 0.32 V off, where 0.25 was allowed and predicting no change gives 0.44. That supports a large change's direction, and not its size. The other quantities are unchecked. Measured with Sr alone, in other stacks: the most negative of five caps of unknown dose (Kirsch et al., Applied Physics Letters, 2008), whose shifts were 0.25 to 0.6 V in size (Sivasubramani et al., VLSI Symposium 2007). No measured shift was compared for W.", "limits": "There is no silicon channel, gate metal or fixed charge, and the layer was put at the interface by hand. The potentials have no explicit long-range electrostatics. PET-MAD's energies favour large dipoles more than r²SCAN's do, so it probably exaggerates differences between layers. The slab's free faces can set its gap. The melt's height is fixed by an assumed volume for each oxide, which the added thickness mostly repeats.", "note": "This is one small glass. Its step scatters from glass to glass by 0.6 to 1.2 V, depending on the layer, so only the mean of many is a prediction. A state's shares are as the DFT code divides it among the atoms, and another division would give other shares.", "zero_of_the_shifts": "The blank only adds HfO₂ to HfO₂, which should shift nothing, yet its vacuum step lies 0.26 ± 0.05 V from that of the stack with no layer, for an unknown cause. So the zero of these shifts is unsure by about that much, and those from the blank were mostly more negative than the measured ones.", "threshold_shift_of_all_cells_V": {"mean": -0.501, "standard_error": 0.077, "cells": 128, "mean_from_the_stack_with_no_layer": -0.236}, "r2SCAN": {"vacuum_step_hafnia_less_silica_eV": -1.18, "slab_gap_eV": 2.998, "highest_filled_state_shares": {"O": 0.96, "Si": 0.0, "Hf": 0.04, "W": 0.0, "Sr": 0.0}, "lowest_empty_state_shares": {"O": 0.37, "Si": 0.0, "Hf": 0.08, "W": 0.56, "Sr": 0.0}, "threshold_shift_V": -0.413, "largest_force_left_eV_per_angstrom": 0.065, "dopants": {"Sr": {"effective_coordination_number": 6.17, "oxygen_bond_angstrom": 2.589, "share_of_its_oxygens_on_Si": 0.0, "share_of_its_oxygens_on_Hf": 0.64}, "W": {"effective_coordination_number": 4.35, "oxygen_bond_angstrom": 1.816, "share_of_its_oxygens_on_Si": 0.32, "share_of_its_oxygens_on_Hf": 0.39}}, "Si_O_Si_bridges": 43, "oxygens_on_one_Si": 10, "O_O_bonds": 0}, "structure_from_the_learned_potentials": {"cell_angstrom": [10.5, 10.5, 30.0], "elements": "O O O Si O Si O Si O O O Si Si O Si O Si O O Si O O O Si Si O O O Si Si O Si O Si O Si O Si O Si O O Si O Si O O O O Si O O O O O O O O O O Si O Si O Si O O O O O Si O O O O O Hf O Hf Hf Hf Hf O O O O Hf O O Hf O O Hf O O Hf O O Hf O O O Hf O O O O Hf O Hf Hf O O O Hf O Hf O Hf O Hf O O Hf O O O O O O O O O O Hf Hf O Hf O Hf O O Hf O W O O O O W O W O O W W O O O O O O O W O Sr O Sr O O O O", "tags": "0001011001011100000101101101110001101010100110110100101011000011010100011111211122112121222222122211211121212212221112121112222121121121221221121111111111111111111111111111", "positions_angstrom": [[5.747, 2.725, 7.413], [1.735, 3.892, 5.444], [0.318, 4.396, 7.591], [6.298, 3.041, 8.875], [6.294, 5.914, 7.273], [4.904, 3.825, 11.312], [9.936, 6.464, 13.744], [0.259, 4.372, 5.963], [9.318, 0.576, 5.183], [8.165, 5.698, 11.851], [5.131, 6.697, 5.177], [9.754, 9.904, 10.622], [0.834, 4.982, 8.989], [8.327, 1.958, 11.909], [8.843, 1.992, 5.843], [10.344, 5.91, 5.56], [7.461, 5.685, 8.375], [9.013, 8.357, 5.822], [1.593, 8.544, 7.547], [6.707, 9.153, 10.825], [6.5, 4.325, 5.222], [5.659, 9.023, 9.578], [10.021, 10.478, 12.133], [5.953, 2.95, 5.824], [1.476, 8.121, 9.111], [6.459, 7.83, 11.759], [3.918, 0.04, 8.409], [0.959, 10.248, 15.389], [8.591, 5.63, 13.398], [4.246, 8.953, 8.778], [9.634, 3.344, 5.353], [9.035, 6.769, 6.024], [1.346, 0.962, 8.215], [0.7, 6.369, 14.766], [5.807, 2.643, 11.988], [6.416, 5.857, 5.644], [0.428, 8.934, 10.057], [2.049, 9.017, 6.064], [6.83, 1.768, 9.714], [10.226, 0.905, 8.246], [7.023, 6.444, 9.707], [4.352, 7.884, 7.516], [3.193, 3.701, 6.172], [0.986, 6.584, 9.053], [6.749, 6.293, 11.292], [0.735, 9.336, 5.207], [2.994, 8.38, 9.679], [5.513, 5.303, 11.686], [9.304, 1.963, 7.412], [6.865, 1.588, 11.338], [8.743, 6.346, 7.597], [9.842, 10.011, 7.519], [1.373, 5.331, 12.228], [4.4, 3.028, 5.259], [8.303, 9.183, 10.445], [3.531, 5.275, 6.653], [5.073, 3.699, 9.705], [8.754, 4.167, 14.01], [7.236, 1.981, 5.508], [2.794, 10.474, 6.172], [9.833, 9.723, 5.919], [7.792, 6.409, 5.069], [9.745, 1.542, 12.595], [0.522, 2.493, 12.078], [3.943, 6.858, 6.28], [9.763, 0.799, 9.769], [7.516, 4.09, 8.692], [0.101, 6.437, 16.257], [2.828, 7.73, 5.466], [3.059, 2.506, 7.295], [2.815, 0.906, 7.524], [6.444, 0.044, 11.634], [1.883, 3.766, 17.402], [3.716, 2.635, 19.183], [0.392, 2.714, 19.333], [2.21, 2.721, 21.253], [0.45, 5.568, 24.5], [4.312, 4.194, 15.999], [9.263, 4.025, 19.679], [9.23, 9.366, 19.717], [2.201, 8.233, 23.396], [7.448, 5.569, 24.5], [9.217, 0.264, 21.131], [3.636, 5.331, 19.067], [7.45, 6.822, 22.917], [9.215, 5.395, 21.206], [9.199, 8.232, 23.399], [4.043, 7.935, 19.339], [7.447, 4.098, 23.113], [5.696, 2.982, 23.402], [0.448, 9.348, 23.113], [9.197, 4.421, 24.928], [7.45, 0.317, 24.506], [7.447, 1.571, 22.925], [7.012, 3.573, 15.978], [0.449, 0.316, 24.507], [5.704, 9.67, 24.928], [2.199, 4.419, 24.93], [7.636, 10.07, 17.095], [0.478, 10.453, 19.197], [7.452, 9.35, 23.109], [9.107, 8.831, 17.566], [7.478, 6.592, 20.798], [7.604, 2.988, 19.273], [5.694, 1.614, 24.879], [8.212, 5.734, 18.96], [2.197, 6.862, 24.868], [2.177, 9.242, 19.554], [5.699, 6.864, 24.87], [3.948, 5.569, 24.498], [3.962, 1.462, 20.751], [3.945, 4.096, 23.11], [9.197, 9.668, 24.931], [9.2, 1.612, 24.879], [0.458, 6.542, 20.859], [9.244, 7.977, 21.271], [3.99, 6.394, 20.735], [2.196, 1.609, 24.881], [2.215, 3.989, 19.505], [5.696, 4.423, 24.925], [9.59, 6.793, 17.85], [5.697, 2.523, 21.268], [2.132, 5.382, 21.068], [2.197, 2.979, 23.405], [0.448, 6.821, 22.915], [3.949, 6.822, 22.915], [2.201, 9.667, 24.926], [5.824, 5.522, 20.601], [9.201, 6.862, 24.872], [7.954, 0.339, 18.937], [2.13, 7.954, 21.148], [0.449, 1.569, 22.923], [3.942, 10.336, 19.375], [5.589, 7.985, 21.254], [9.197, 2.981, 23.404], [0.492, 1.339, 20.848], [3.946, 1.57, 22.923], [5.702, 8.233, 23.396], [8.25, 1.2, 16.215], [3.951, 0.316, 24.506], [3.953, 9.349, 23.112], [9.204, 2.742, 21.295], [7.484, 1.565, 20.707], [0.449, 4.096, 23.113], [8.537, 2.916, 15.462], [9.579, 1.774, 14.174], [2.192, 0.204, 21.01], [10.456, 4.343, 10.213], [7.315, 8.294, 19.58], [6.651, 7.302, 15.469], [7.704, 6.695, 16.741], [2.226, 9.081, 15.646], [0.262, 7.868, 19.243], [7.02, 9.053, 15.343], [1.501, 3.908, 11.326], [2.622, 3.859, 15.79], [2.384, 2.237, 15.23], [2.276, 8.98, 17.457], [3.352, 3.577, 11.746], [1.621, 5.019, 14.722], [9.68, 3.486, 16.661], [0.316, 5.352, 19.068], [1.741, 7.602, 14.582], [5.48, 9.119, 19.612], [5.007, 7.028, 15.875], [5.668, 4.208, 18.264], [5.868, 9.425, 17.85], [0.627, 1.45, 17.08], [3.68, 9.763, 15.07], [5.912, 0.066, 20.688], [2.235, 4.342, 9.582], [7.216, 6.316, 14.031]]}, "structure_after_r2SCAN": {"cell_angstrom": [10.5, 10.5, 30.0], "elements": "O O O Si O Si O Si O O O Si Si O Si O Si O O Si O O O Si Si O O O Si Si O Si O Si O Si O Si O Si O O Si O Si O O O O Si O O O O O O O O O O Si O Si O Si O O O O O Si O O O O O Hf O Hf Hf Hf Hf O O O O Hf O O Hf O O Hf O O Hf O O Hf O O O Hf O O O O Hf O Hf Hf O O O Hf O Hf O Hf O Hf O O Hf O O O O O O O O O O Hf Hf O Hf O Hf O O Hf O W O O O O W O W O O W W O O O O O O O W O Sr O Sr O O O O", "tags": "0001011001011100000101101101110001101010100110110100101011000011010100011111211122112121222222122211211121212212221112121112222121121121221221121111111111111111111111111111", "positions_angstrom": [[5.747, 2.725, 7.413], [1.735, 3.892, 5.444], [0.318, 4.396, 7.591], [6.285, 3.055, 8.877], [6.294, 5.914, 7.273], [4.858, 3.828, 11.304], [9.79, 6.243, 14.141], [0.259, 4.372, 5.963], [9.318, 0.576, 5.183], [8.107, 5.683, 12.083], [5.131, 6.697, 5.177], [9.731, 9.895, 10.606], [0.826, 4.967, 9.01], [8.27, 1.949, 11.878], [8.843, 1.992, 5.843], [10.344, 5.91, 5.56], [7.461, 5.685, 8.375], [9.013, 8.357, 5.822], [1.593, 8.544, 7.547], [6.691, 9.134, 10.823], [6.5, 4.325, 5.222], [5.645, 8.994, 9.579], [9.964, 10.45, 12.127], [5.953, 2.95, 5.824], [1.467, 8.112, 9.11], [6.47, 7.817, 11.768], [3.918, 0.04, 8.409], [0.71, 10.094, 15.852], [8.416, 5.519, 13.66], [4.235, 8.949, 8.778], [9.634, 3.344, 5.353], [9.035, 6.769, 6.024], [1.346, 0.962, 8.215], [0.544, 6.217, 15.172], [5.735, 2.618, 11.968], [6.416, 5.857, 5.644], [0.408, 8.927, 10.042], [2.049, 9.017, 6.064], [6.785, 1.761, 9.701], [10.226, 0.905, 8.246], [7.114, 6.386, 9.772], [4.352, 7.884, 7.516], [3.193, 3.701, 6.172], [0.984, 6.572, 9.058], [6.765, 6.267, 11.353], [0.735, 9.336, 5.207], [2.982, 8.379, 9.677], [5.496, 5.289, 11.696], [9.304, 1.963, 7.412], [6.805, 1.573, 11.323], [8.743, 6.346, 7.597], [9.842, 10.011, 7.519], [1.288, 5.244, 12.379], [4.4, 3.028, 5.259], [8.276, 9.187, 10.409], [3.531, 5.275, 6.653], [5.057, 3.719, 9.697], [8.415, 4.022, 14.209], [7.236, 1.981, 5.508], [2.794, 10.474, 6.172], [9.833, 9.723, 5.919], [7.792, 6.409, 5.069], [9.646, 1.493, 12.615], [0.431, 2.472, 12.159], [3.943, 6.858, 6.28], [9.764, 0.797, 9.766], [7.516, 4.09, 8.692], [0.006, 6.343, 16.685], [2.828, 7.73, 5.466], [3.059, 2.506, 7.295], [2.815, 0.906, 7.524], [6.406, 0.024, 11.627], [1.643, 3.66, 17.841], [3.488, 2.486, 19.632], [0.15, 2.582, 19.782], [1.983, 2.571, 21.698], [0.228, 5.408, 24.954], [4.078, 3.965, 16.467], [9.032, 3.897, 20.164], [9.014, 9.213, 20.166], [1.979, 8.073, 23.85], [7.227, 5.409, 24.954], [8.99, 0.111, 21.582], [3.418, 5.187, 19.52], [7.228, 6.662, 23.371], [8.994, 5.255, 21.675], [8.977, 8.072, 23.852], [3.862, 7.791, 19.738], [7.225, 3.938, 23.566], [5.474, 2.822, 23.856], [0.226, 9.188, 23.567], [8.976, 4.261, 25.382], [7.228, 0.157, 24.96], [7.225, 1.411, 23.379], [6.838, 3.031, 16.175], [0.227, 0.156, 24.961], [5.482, 9.51, 25.382], [1.977, 4.259, 25.384], [7.538, 9.986, 17.498], [0.262, 10.308, 19.651], [7.23, 9.19, 23.563], [8.859, 8.638, 18.029], [7.254, 6.458, 21.25], [7.388, 2.864, 19.726], [5.472, 1.454, 25.333], [8.0, 5.631, 19.406], [1.975, 6.702, 25.322], [1.961, 9.102, 19.998], [5.477, 6.704, 25.324], [3.726, 5.409, 24.952], [3.738, 1.314, 21.204], [3.724, 3.936, 23.564], [8.975, 9.508, 25.385], [8.978, 1.452, 25.333], [0.241, 6.402, 21.316], [9.033, 7.83, 21.722], [3.77, 6.273, 21.179], [1.974, 1.449, 25.335], [1.994, 3.85, 19.954], [5.474, 4.263, 25.378], [9.433, 6.613, 18.273], [5.477, 2.375, 21.716], [1.905, 5.235, 21.514], [1.975, 2.819, 23.859], [0.227, 6.661, 23.369], [3.727, 6.662, 23.369], [1.979, 9.507, 25.38], [5.603, 5.388, 21.047], [8.979, 6.702, 25.326], [7.798, 0.239, 19.347], [1.931, 7.8, 21.584], [0.227, 1.409, 23.377], [3.72, 10.193, 19.833], [5.358, 7.85, 21.701], [8.975, 2.821, 23.858], [0.265, 1.191, 21.296], [3.724, 1.41, 23.377], [5.48, 8.073, 23.85], [8.465, 0.95, 16.539], [3.729, 0.156, 24.96], [3.732, 9.189, 23.566], [8.982, 2.594, 21.748], [7.265, 1.422, 21.153], [0.227, 3.936, 23.567], [8.427, 2.657, 15.593], [9.374, 1.613, 14.197], [1.963, 0.053, 21.464], [10.432, 4.362, 10.25], [7.098, 8.164, 20.05], [6.577, 7.124, 15.829], [7.668, 6.392, 17.009], [1.984, 8.933, 16.09], [0.044, 7.722, 19.695], [6.892, 8.89, 15.83], [1.432, 3.881, 11.394], [2.38, 3.692, 16.224], [2.105, 2.067, 15.693], [2.044, 8.794, 17.899], [3.302, 3.581, 11.749], [1.469, 4.872, 15.085], [9.563, 3.393, 16.705], [0.089, 5.203, 19.509], [1.56, 7.472, 14.963], [5.28, 8.99, 20.026], [4.958, 6.771, 16.267], [5.429, 4.041, 18.718], [5.728, 9.368, 18.307], [0.348, 1.329, 17.535], [3.436, 9.646, 15.548], [5.713, -0.068, 21.111], [2.197, 4.32, 9.634], [7.088, 6.32, 14.259]]}, "run_times": ["melt and quench of 2 cells with the learned potential PET-MAD, 64 runs (172 atoms): 2,326 to 5,954 s each on 4 vCPUs (AMD EPYC, Intel Xeon).", "r²SCAN relaxation, 128 runs (172 atoms): 147 to 1,812 s each on 16 vCPUs (AMD EPYC, Intel Xeon).", "HSE06 single point, 4 runs (172 atoms): 486 to 867 s each on 16 vCPUs (AMD EPYC, Intel Xeon)."]}